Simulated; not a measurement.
{"material": "amorphous Al₆₈Hf₂₇La₅ oxide", "nominal_atomic_percent": {"Al": 25.81, "Hf": 10.25, "La": 1.9, "O": 62.05}, "how_its_cells_were_made": "The learned potential PET-MAD-S 1.6 cooled 6 melts of about 101 atoms (starting temperature 3800 to 4400 K) at 83 to 96 K/ps, with its pressure corrected to DFT's, to 45% of their starting temperature, and then to 300 K in a few ps. VASP, in r²SCAN+rVV10 without spin, then relaxed each glass's atoms and volume at 0 K. Springs kept the hot anions from pairing. So fast a quench leaves more disorder than a real glass has, and the composition may really crystallise or unmix.", "cell": "Number 2 of 6. One cell's values scatter about the glass's.", "atoms_in_the_cell": {"Al": 26, "Hf": 10, "La": 2, "O": 62}, "structure": {"method": "A learned potential's quench, last relaxed in r²SCAN+rVV10 by our DFT code.", "cubic_cell_side_angstrom": 10.573, "positions_angstrom": {"Al": [[7.16, 5.21, 3.46], [2.52, 7.11, 5.91], [8.59, 9.15, 8.99], [3.25, 9.28, 8.05], [0.4, 10.38, 7.69], [4.25, 3.44, 10.11], [7.21, 3.18, 1.2], [3.76, 6.8, 10.36], [9.54, 3.5, 3.95], [7.91, 2.22, 6.33], [8.8, 6.4, 7.9], [10.24, 7.52, 4.91], [6.26, 9.88, 7.24], [0.29, 5.06, 6.74], [0.64, 2.47, 5.86], [7.72, 0.33, 2.76], [8.48, 9.93, 5.91], [2.26, 10.16, 5.2], [5.91, 7.49, 9.03], [10.24, 0.14, 3.97], [6.52, 7.78, 1.56], [4.74, 4.73, 5.32], [3.04, 5.07, 8.17], [4.74, 10.51, 3.43], [8.99, 5.52, 1.07], [6.36, 2.6, 3.97]], "Hf": [[6.55, 4.16, 9.04], [2.53, 5.93, 3.08], [5.89, 7.52, 4.83], [9.69, 1.08, 0.46], [9.24, 8.53, 1.77], [0.87, 7.61, 9.84], [1.56, 4.55, 0.41], [9.72, 2.93, 8.51], [2.29, 9.37, 1.75], [1.98, 1.6, 9.97]], "La": [[2.48, 2.27, 3.12], [3.84, 1.98, 6.85]], "O": [[5.31, 2.97, 5.25], [6.44, 5.46, 5.06], [2.14, 6.05, 9.51], [2.59, 8.8, 6.27], [3.69, 0.49, 4.72], [1.3, 9.0, 8.42], [0.5, 8.45, 1.04], [5.16, 2.8, 8.62], [5.81, 3.25, 0.26], [9.78, 5.0, 8.26], [0.0, 5.88, 0.44], [6.43, 3.8, 2.7], [2.97, 0.35, 8.89], [7.05, 6.22, 8.39], [5.33, 8.94, 3.72], [4.07, 4.52, 6.9], [9.57, 10.47, 2.32], [0.27, 2.99, 10.48], [8.43, 0.26, 4.4], [1.84, 5.95, 7.05], [6.85, 8.99, 8.71], [4.16, 6.72, 5.37], [9.45, 7.61, 9.01], [10.43, 4.18, 5.27], [3.15, 5.75, 1.16], [3.72, 0.14, 2.03], [3.78, 4.66, 3.81], [2.92, 7.89, 2.82], [2.67, 3.56, 9.16], [4.61, 10.1, 7.21], [7.75, 3.43, 7.61], [10.09, 9.28, 5.24], [0.25, 1.04, 8.97], [0.89, 3.4, 7.41], [2.74, 8.3, 0.04], [6.46, 6.74, 2.97], [1.29, 0.59, 6.34], [7.27, 9.35, 1.94], [8.19, 1.83, 1.79], [1.29, 4.41, 2.42], [7.17, 0.66, 6.64], [9.26, 9.87, 7.56], [1.38, 10.21, 3.64], [2.27, 2.75, 5.24], [3.06, 2.84, 0.78], [4.59, 5.24, 9.48], [9.66, 6.6, 6.33], [7.99, 4.42, 0.15], [8.09, 7.06, 0.95], [9.08, 9.84, 10.47], [9.6, 1.89, 6.66], [5.47, 7.44, 0.21], [7.96, 2.94, 4.68], [7.08, 8.71, 6.05], [1.3, 6.83, 4.64], [8.46, 1.96, 9.75], [4.2, 7.73, 8.54], [9.38, 7.5, 3.4], [6.12, 1.03, 3.26], [8.83, 4.76, 2.78], [10.55, 1.97, 4.0], [1.2, 0.65, 0.95]]}}, "density": {"method": "The volume that VASP's r²SCAN+rVV10 gave after the learned potential's quench.", "known_error": "It was 4% from the measured density (root mean square) in 45 oxide glasses and dense films.", "g_per_cm3": 5.28}, "thermal_conductivity": {"method": "Calculated by the harmonic theory of Allen and Feldman, in r²SCAN+rVV10 without spin, by our plane-wave PAW DFT code. That relaxed the cell's atoms again at its volume, to 0.003 eV/Å, and found its force constants by perturbation theory, at 500 eV and Γ. They were interpolated to 4×4×4 wavevectors, with the long-ranged forces of the Born charges. A mode's diffusivity sums its couplings to the others by the heat flux, and we gave that sum's delta function a Gaussian's standard deviation of 1.4 meV, which is four spacings of the lower half of the modes. The modes have Bose–Einstein statistics, and the structure is frozen at every temperature. Anharmonicity, the long free paths of sound waves, any electrons' heat and a film's interfaces are left out.", "known_error": "It usually reads low, and it failed its check on films. For about 55 bulk oxide glasses at room temperature, it gave a median 0.8 of the measured value, and 0.65 to 1.1 for eight in ten. About a quarter of those were measured as diffusivities, which we multiplied by our own heat capacities. For 19 oxide and nitride films the median was 0.8 too, but that range was 0.5 to 1.6, and it predicted the changes between one laboratory's films no better than assuming none. In–Zn and In–Ga–Zn oxides read 0.45 to 0.75, and no oxide of Hf or Zr could be checked. Other temperatures are nearly unchecked, and the cold values can be much lower still, as Si₃N₄'s was at 100 K.", "at_300_k_w_per_m_k": 0.947, "along_x_y_and_z_at_300_k_w_per_m_k": [0.982, 0.985, 0.875], "by_temperature_w_per_m_k": {"100 K": 0.379, "150 K": 0.579, "200 K": 0.738, "250 K": 0.858, "300 K": 0.947, "400 K": 1.06, "500 K": 1.13, "600 K": 1.17}}, "dielectric_response": {"method": "Perturbation theory in r²SCAN+rVV10 by our DFT code, on a shifted 2×2×2 mesh, with the ions' part from the harmonic modes at Γ. One soft mode can dominate that part in a cell.", "known_error": "These weren't themselves checked against measurements. In 356 oxide cells both constants were a median 2% above those of a method in VASP, whose static constant erred by about 25% against measured oxides. That one was 1.6 to 1.8 times too high for five of nine films with much La or Zr, and only 0.4 to 0.6 of the four highest measured constants, those of Nb₂O₅, SrTa₂O₆, LaLuO₃ and a bismuth borate.", "electronic_dielectric_constant": 3.29, "static_dielectric_constant": 11.6, "mean_born_charges_e": {"Al": 2.86, "Hf": 4.42, "La": 4.12, "O": -2.05}}, "run_times": ["r²SCAN+rVV10 relaxation, perturbation theory with a field and Allen–Feldman sums in our DFT code (100 atoms): 466 s on 16 vCPUs (AMD EPYC)."]}